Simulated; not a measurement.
{"formula": "CrMn2Co", "space_group": "P4/mmm", "property": "optical response and colour of a metal", "method": {"name": "r²SCAN", "program": "dft", "known_error": "In our tests on 21 metals, its reflectance near 633 nm missed the measured one by 4 percentage points in the median, but by 19 to 28 in copper, TiN and AuAl₂, and in an earlier test by 38 in VN."}, "notes": ["The spectrum is that of independent particles, without local fields or spin–orbit coupling. The free electrons' damping isn't calculated, but taken as 0.1 eV. The transitions between bands are smeared by 0.1 eV, and their lifetimes, which would smooth peaks and dips, are left out.", "A reflectance is a flat surface's at normal incidence, and the colour is that of its mirror reflection in daylight. They and ε are means over polarisations. The film is free-standing and has that mean ε, and the sunlight is AM1.5G. The sphere is far smaller than the wavelength, and a value for a range is a mean over photon energy. The dip is the lowest clear local minimum from 390 to 750 nm, and its place is only rough.", "These are the figures of the magnetic order that is given, and can change much with that order. The plasma energy and colour can be far off if the moments are false.", "The lowest plasmon is taken as the first energy at which ε₁ rises through zero with an ε₂ under 2, or under 5 if that zero is sharp. The strongest peak of energy loss can lie far higher. Over 8 eV ε₁ often grazes zero, so the plasmon can be many eV wide, and another zero could have counted. Its energy hasn't been tested against measurement.", "The remaining notes are on the crystal's structure and ground state.", "r²SCAN puts the magnetic metals Cr, Fe and Co too low in energy beside many of their compounds, so one that has been made can seem unstable, most of all where that element is among its competing phases.", "r²SCAN can give a metal moments that are too large, or that the real one lacks, and can choose the wrong order.", "r²SCAN's large moments on Mn made several metals' volumes over 5% too large in our tests."], "caution": "The crystal's structure or ground state is in some doubt; see the notes after the results.", "values": {"unscreened_plasma_energy_of_free_electrons_eV": 2.13, "least_unscreened_plasma_energy_over_polarisations_eV": 1.55, "polarisation_of_plasmon_and_onset": "across c", "lowest_plasmon_eV": 15.36, "interband_onset_eV": null, "reflectance_percent": {"450 nm": 52, "550 nm": 50, "633 nm": 51, "650 nm": 51}, "permittivity_at_633_nm": {"ε1": 9.9, "ε2": 22}, "dip_in_reflectance": {"wavelength_nm": 540, "reflectance_percent": 50}, "interband_ε2": {"0.5 eV": 45, "0.75 eV": 36, "1 eV": 26, "1.25 eV": 23, "1.5 eV": 28, "2 eV": 22, "3 eV": 21, "5 eV": 8.7}, "colour_CIELAB": {"L*": 77, "a*": 0, "b*": -1, "C*": 1}, "sunlight_absorbed_by_an_opaque_piece_percent": 47, "daylight_through_a_10_nm_film_percent": 19, "width_of_hyperbolic_range_eV": 0.0, "absorption_of_a_small_sphere_in_water_um2_per_um3": {"400 to 700 nm": 9.5, "700 to 1350 nm": 3.9}, "mean_interband_ε2_from_800_to_2500_nm": 31}, "structure": {"cell": {"a": 2.955, "c": 5.765}, "sites": [["Cr", "1a", 0, 0, 0], ["Mn", "2h", 0.5, 0.5, 0.2608], ["Co", "1b", 0, 0, 0.5]], "relaxed_in": "r²SCAN", "starting_structure": "a calculated one from the Alexandria database"}, "ground_state": {"method": "r²SCAN", "program": "dft", "energy_above_hull_meV_per_atom": 12, "magnetic_order": "ferrimagnetic"}, "notes_on_the_results": {"notes": ["The free electrons' plasma energy is 2.13 eV (2.4 across c and 1.6 along c). The plasmon is given for light polarised across c, where the crystal conducts best. That polarisation's ε₁ first rises through zero at 0.45 eV, but with an ε₂ of 47 that is too damped to count as a plasmon. The lowest zero that is sharp, or has little loss, is the plasmon at 15.36 eV.", "For light polarised across c, the ε₂ of the transitions between bands is already over 1 at 0.3 eV, the lowest energy that is looked at, so no onset is given. A clear window, in which it stays under 1 just above the plasmon, is looked for only where the plasmon lies under 5 eV.", "The absorption of a small sphere of it in water has no strong, clear peak between 0.5 and 5 eV, but rises to 54 μm² per μm³ by 5 eV. The sphere's plasmon needs ε₁ near −3.5 and a small ε₂.", "From 0.3 eV, the lowest energy that is looked at, to 0.45 eV, ε₁ is negative for one polarisation and positive for another, and that is the widest of several such stretches. But to count as hyperbolic it has to be larger in size than ε₂ in both, and no such range is 0.05 eV wide. Within that stretch it comes nearest at 0.30 eV, where ε is −35 + 89i across c and 37 + 47i along c.", "The remaining notes are on the crystal's structure and ground state.", "Another structure of this formula, one from the Materials Project in space group Fm-3m, lies 9 meV per atom below the crystal."]}, "run_times": {"this_property": ["r²SCAN single point with independent-particle optics (4 atoms, 3,872 k-points, 968-point k-mesh for the optics, 71 bands, k·p interpolation between the k-points, spin-polarised): 1.9 min on 4 vCPUs (Intel Xeon)."]}}